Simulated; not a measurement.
{"material": "amorphous Al₈₆Ti₁₄ oxide", "nominal_atomic_percent": {"Al": 33.46, "O": 61.09, "Ti": 5.45}, "how_its_cells_were_made": "The learned potential PET-MAD-S 1.6 cooled 6 melts of about 102 atoms (starting temperature 3000 to 3500 K) at 66 to 78 K/ps, with its pressure corrected to DFT's, to 45% of their starting temperature, and then to 300 K in a few ps. VASP, in r²SCAN+rVV10 without spin, then relaxed each glass's atoms and volume at 0 K. Springs kept the hot anions from pairing. So fast a quench leaves more disorder than a real glass has, and the composition may really crystallise or unmix.", "cell": "Number 1 of 6. One cell's values scatter about the glass's.", "atoms_in_the_cell": {"Al": 34, "O": 61, "Ti": 5}, "structure": {"method": "A learned potential's quench, last relaxed in r²SCAN+rVV10 by our DFT code.", "cubic_cell_side_angstrom": 10.185, "positions_angstrom": {"Al": [[5.78, 0.57, 3.63], [8.61, 4.85, 8.03], [1.15, 9.71, 3.02], [5.82, 4.84, 8.73], [6.52, 4.98, 5.78], [8.64, 3.63, 0.4], [7.68, 0.63, 6.37], [2.58, 7.28, 3.27], [8.09, 7.78, 9.26], [10.07, 1.9, 4.83], [1.2, 5.76, 6.91], [9.4, 8.49, 1.04], [1.34, 7.11, 9.78], [2.62, 1.17, 5.21], [4.15, 9.36, 1.65], [8.11, 7.21, 3.43], [1.95, 4.37, 4.44], [3.84, 5.28, 1.02], [4.61, 2.9, 4.75], [0.37, 5.72, 2.12], [2.57, 8.56, 7.28], [7.0, 5.69, 1.1], [5.14, 7.31, 3.28], [3.19, 3.48, 7.43], [7.59, 3.24, 3.38], [7.4, 7.67, 6.75], [0.19, 2.51, 7.54], [9.88, 9.56, 8.18], [0.26, 1.19, 0.37], [4.24, 6.33, 6.13], [8.36, 0.17, 3.43], [9.5, 5.0, 4.95], [1.04, 4.37, 9.62], [7.44, 0.76, 0.6]], "O": [[0.24, 0.93, 8.76], [2.59, 6.93, 6.67], [4.18, 1.1, 4.21], [9.54, 3.52, 8.94], [9.89, 10.12, 4.44], [8.8, 1.96, 3.56], [0.34, 3.69, 4.3], [2.93, 9.99, 6.24], [8.15, 6.99, 0.66], [8.41, 9.32, 7.13], [7.0, 0.61, 2.27], [3.95, 3.49, 1.24], [8.98, 1.81, 6.41], [3.93, 6.63, 2.14], [8.46, 6.65, 7.8], [1.57, 2.2, 1.02], [5.39, 5.68, 0.19], [9.99, 8.26, 9.39], [0.25, 6.44, 5.57], [0.73, 5.86, 8.61], [3.15, 3.33, 3.78], [8.62, 8.69, 2.68], [8.11, 9.47, 10.13], [4.53, 3.56, 8.68], [3.91, 7.1, 4.53], [0.78, 8.85, 6.96], [2.62, 8.08, 9.06], [0.61, 7.25, 1.28], [1.78, 5.65, 3.23], [4.03, 0.95, 1.42], [6.53, 7.93, 8.41], [7.12, 0.1, 4.77], [6.09, 2.53, 3.89], [10.16, 4.49, 0.93], [4.43, 8.79, 7.5], [8.3, 7.73, 5.12], [3.76, 1.0, 8.87], [8.84, 1.88, 0.65], [1.21, 1.92, 6.05], [4.68, 6.02, 7.92], [7.8, 4.46, 4.72], [6.13, 6.73, 5.87], [2.63, 8.89, 2.33], [1.76, 3.26, 8.41], [0.25, 9.98, 1.47], [9.29, 5.94, 3.3], [6.17, 0.91, 7.17], [6.62, 6.51, 2.8], [9.82, 4.42, 6.7], [7.52, 4.76, 9.66], [2.32, 5.48, 0.2], [1.73, 1.13, 3.58], [5.24, 9.06, 3.04], [7.57, 4.09, 1.84], [1.2, 8.22, 4.06], [2.38, 4.55, 6.18], [3.83, 2.24, 6.32], [6.25, 1.8, 10.04], [4.87, 4.56, 5.46], [4.94, 8.65, 0.29], [6.96, 4.43, 7.35]], "Ti": [[4.56, 2.18, 10.03], [10.12, 8.31, 5.39], [4.75, 7.72, 8.98], [4.46, 0.49, 7.29], [2.87, 2.14, 2.25]]}}, "density": {"method": "The volume that VASP's r²SCAN+rVV10 gave after the learned potential's quench.", "known_error": "It was 4% from the measured density (root mean square) in 45 oxide glasses and dense films.", "g_per_cm3": 3.35}, "thermal_conductivity": {"method": "Calculated by the harmonic theory of Allen and Feldman, in r²SCAN+rVV10 without spin, by our plane-wave PAW DFT code. That relaxed the cell's atoms again at its volume, to 0.003 eV/Å, and found its force constants by perturbation theory, at 500 eV and Γ. They were interpolated to 4×4×4 wavevectors, with the long-ranged forces of the Born charges. A mode's diffusivity sums its couplings to the others by the heat flux, and we gave that sum's delta function a Gaussian's standard deviation of 1.5 meV, which is four spacings of the lower half of the modes. The modes have Bose–Einstein statistics, and the structure is frozen at every temperature. Anharmonicity, the long free paths of sound waves, any electrons' heat and a film's interfaces are left out.", "known_error": "It usually reads low, and it failed its check on films. For about 55 bulk oxide glasses at room temperature, it gave a median 0.8 of the measured value, and 0.65 to 1.1 for eight in ten. About a quarter of those were measured as diffusivities, which we multiplied by our own heat capacities. For 19 oxide and nitride films the median was 0.8 too, but that range was 0.5 to 1.6, and it predicted the changes between one laboratory's films no better than assuming none. In–Zn and In–Ga–Zn oxides read 0.45 to 0.75, and no oxide of Hf or Zr could be checked. Other temperatures are nearly unchecked, and the cold values can be much lower still, as Si₃N₄'s was at 100 K.", "cautions": ["Some of these results are doubtful; see the notes after them."], "at_300_k_w_per_m_k": 1.58, "along_x_y_and_z_at_300_k_w_per_m_k": [1.72, 1.48, 1.55], "by_temperature_w_per_m_k": {"100 K": 0.589, "150 K": 0.946, "200 K": 1.23, "250 K": 1.43, "300 K": 1.58, "400 K": 1.78, "500 K": 1.89, "600 K": 1.96}, "notes_on_the_results": {"cautions": ["In this cell, halving or doubling the Gaussian changes the value at 100 K by 15%."]}}, "dielectric_response": {"method": "Perturbation theory in r²SCAN+rVV10 by our DFT code, on a shifted 2×2×2 mesh, with the ions' part from the harmonic modes at Γ. One soft mode can dominate that part in a cell.", "known_error": "These weren't themselves checked against measurements. In 356 oxide cells both constants were a median 2% above those of a method in VASP, whose static constant erred by about 25% against measured oxides. That one was 1.6 to 1.8 times too high for five of nine films with much La or Zr, and only 0.4 to 0.6 of the four highest measured constants, those of Nb₂O₅, SrTa₂O₆, LaLuO₃ and a bismuth borate.", "electronic_dielectric_constant": 3.19, "static_dielectric_constant": 10.6, "mean_born_charges_e": {"Al": 2.89, "O": -1.96, "Ti": 4.25}}, "run_times": ["r²SCAN+rVV10 relaxation, perturbation theory with a field and Allen–Feldman sums in our DFT code (100 atoms): 340 s on 16 vCPUs (AMD EPYC)."]}